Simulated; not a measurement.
{"material": "Pm-3m YPt₃(100) on Pm-3m VRh₃(100)", "family": "joints between two conductors", "design": {"substrate": "VRh3", "film": "YPt3", "fit": 1}, "method": "One abrupt interface between two stoichiometric slabs in vacuum, at 0 K, with the film strained to the substrate. Indices are on the axes of each space group's standard setting. Each crystal was relaxed beforehand in r²SCAN+rVV10 in VASP. The learned potential PET-MAD ranked its faces and endings, and with D3 chose the arrangement, and but for magnetic metals and some other magnets set the film's thinning and inner displacements and each slab's far face, which DFT holds as they are. r²SCAN+rVV10 in our DFT code (PAW, 480 eV, dipole correction) relaxed up to 6 Å on each side of the interface, and the same atoms of each slab alone, for up to three pairs of endings. The values are those of the pair with the highest work of separation less the cost of its two cuts, which is the potential's less what the bare slabs gain in DFT.", "check_against_measurements": {"summary": "The works were compared with published values for 30 pairs. The 6 pairs of solid elements, whose values rest on estimated surface energies, were 0.27 J/m² off (root mean square), but the 24 of a metal on a carbide, nitride or boride, mostly measured as liquid drops and then raised by 28% (the median by which the solid metals' calculated surface energies exceed their liquids' measured surface tensions), were 1.3 J/m² too high on average, and their differences hardly beat predicting none (1.15 against 1.26 J/m²). The work functions of 41 faces, nearly all of elements, were 0.31 eV off, and 0.11 eV too low on average. Works between other compounds, and the distance, are unchecked. About a fifth of the library was added after this comparison: most of its magnets, ordered alloys and semimetals, every crystal of over 24 atoms, and those with Pr, Nd or a noble gas.", "properties": {"work of separation": {"bar": "missed, with an error in a change of 1.18 J/m², against a bar of 0.45 and 1.44 for predicting no change", "least_change_taken_as_resolved": "1.45 J/m²"}, "contact potential": {"bar": "missed, with an error in a change of 0.41 eV, against a bar of 0.30 and 0.82 for predicting no change", "least_change_taken_as_resolved": "0.45 eV"}}}, "warnings": ["Nothing tests how far the two crystals would react in time, or whether this interface could be grown. Other faces, endings or oxygen contents can give very different values."], "caution": "Some of these results are doubtful; see the notes after them.", "substrate": {"formula": "VRh3", "space_group": "Pm-3m", "lattice_lengths_A": [3.769, 3.769, 3.769], "face": "(100)", "cells_in_the_ending": 1, "outer_planes_before_relaxing": "VRh, Rh₂ at 1.9 Å", "on_the_relaxed_bare_face": "each element's outermost atom lies at a depth of 0.0 Å for Rh and 0.2 Å for V", "bare_work_function_eV": 5.02}, "film": {"formula": "YPt3", "space_group": "Pm-3m", "lattice_lengths_A": [4.088, 4.088, 4.088], "face": "(100)", "cells_in_the_ending": 1, "outer_planes_before_relaxing": "Pt₂, YPt at 2.0 Å", "on_the_relaxed_bare_face": "each element's outermost atom lies at a depth of 0.0 Å for Pt and 1.9 Å for Y", "note": "The lattice lengths are the unstrained crystal's, and the bare levels the strained film's.", "bare_work_function_eV": 5.09}, "fit": "4 cells of YPt₃(100) on 5 of VRh₃(100), with [001] along [012], in 71.0 Å² and 128 atoms; the film is strained by +3.1% and +3.1% in the plane and −3.1% along its normal", "values": {"work_of_separation_J_per_m2": 5.22, "shortest_distance_across_A": 2.61, "contact_potential_eV": 0.07}, "standard_errors": {}, "definitions": {"work_of_separation_J_per_m2": "The energy to part the interface into two relaxed slabs, with the film still strained.", "shortest_distance_across_A": "The shortest distance between an atom of the substrate and one of the film.", "contact_potential_eV": "The film's work function less the substrate's, on the bare faces that join."}, "search": ["the learned potential PET-MAD, with D3's dispersion, relaxed 32 placings of 4 pairs of endings, and has a work of separation of 5.62 J/m² for this one", "VRh₃ ends, before relaxing and in one cell of its face, in VRh, Rh₂ at 1.9 Å", "YPt₃ ends, before relaxing and in one cell of its face, in Pt₂, YPt at 2.0 Å"], "other_endings": ["in the same DFT with VRh₃ ending in Rh₂, VRh at 1.9 Å, which ranks 0.90 J/m² behind: contact potential +0.40 eV and work of separation 4.32 J/m², with a bare work function of 4.69 eV for VRh₃ and Pt–Rh nearest across (its joined cell's furthest atom, of Pt, moved 0.94 Å; less sure, for a rearranged bare slab)"], "bonding": "shortest distance across 2.61 Å (Pt–V, the film's atom first); contacts within 1.17 times their covalent radii and 0.7 Å of both atoms' shortest: Pt–V 22.5 per nm² at 2.61–2.69 Å, Pt–Rh 22.5 per nm² at 2.62–2.69 Å", "structure": {"cell_A": [[3.769, 7.539, 0.0], [-7.539, 3.769, 0.0], [0.0, 0.0, 38.4]], "symbols": "Rh Rh V Rh Rh Rh V Rh Rh Rh V Rh Rh Rh V Rh Rh Rh V Rh Rh Rh V Rh Rh Rh V Rh Rh Rh V Rh Rh Rh V Rh Rh Rh V Rh Rh Rh V Rh Rh Rh V Rh Rh Rh V Rh Rh Rh V Rh Rh Rh V Rh Rh Rh V Rh Rh Rh V Rh Rh Rh V Rh Rh Rh V Rh Rh Rh V Rh Y Pt Pt Pt Y Pt Pt Pt Y Pt Pt Pt Y Pt Pt Pt Y Pt Pt Pt Y Pt Pt Pt Y Pt Pt Pt Y Pt Pt Pt Y Pt Pt Pt Y Pt Pt Pt Y Pt Pt Pt Y Pt Pt Pt", "substrate_atoms": 80, "positions_from_the_learned_potential_A": [[-3.77, 5.66, 6.68], [-1.88, 3.77, 6.68], [-3.77, 3.77, 8.36], [-1.89, 5.65, 8.45], [-3.77, 5.65, 10.33], [-1.89, 3.77, 10.33], [-3.77, 3.77, 12.17], [-1.88, 5.65, 12.17], [-3.77, 5.65, 14.06], [-1.88, 3.77, 14.06], [-3.77, 3.77, 15.91], [-1.88, 5.65, 15.92], [-3.77, 5.65, 17.79], [-1.88, 3.77, 17.79], [-3.75, 3.75, 19.66], [-1.88, 5.65, 19.65], [-3.77, 9.42, 6.68], [-1.88, 7.54, 6.68], [-3.77, 7.54, 8.36], [-1.89, 9.42, 8.45], [-3.77, 9.42, 10.33], [-1.89, 7.54, 10.33], [-3.77, 7.54, 12.17], [-1.88, 9.42, 12.17], [-3.77, 9.42, 14.06], [-1.88, 7.54, 14.06], [-3.77, 7.54, 15.91], [-1.88, 9.43, 15.93], [-3.76, 9.43, 17.79], [-1.89, 7.54, 17.79], [-3.79, 7.52, 19.67], [-1.82, 9.44, 19.67], [0.0, 1.89, 6.68], [-5.65, 3.77, 6.68], [-7.53, 3.77, 8.36], [-5.66, 5.65, 8.45], [-0.0, 1.88, 10.33], [-5.66, 3.77, 10.33], [0.0, 0.0, 12.17], [-5.65, 5.65, 12.17], [0.0, 1.88, 14.06], [-5.65, 3.77, 14.06], [-7.54, 3.77, 15.93], [-5.66, 5.66, 15.93], [-0.01, 1.88, 17.79], [-5.66, 3.78, 17.79], [-7.53, 3.77, 19.72], [-5.67, 5.72, 19.67], [0.0, 5.66, 6.68], [-5.65, 7.54, 6.68], [0.0, 3.77, 8.36], [1.88, 5.65, 8.45], [-0.0, 5.65, 10.33], [1.88, 3.77, 10.33], [0.0, 3.77, 12.17], [1.88, 5.65, 12.17], [-0.0, 5.65, 14.06], [1.88, 3.77, 14.06], [0.0, 3.76, 15.91], [1.89, 5.65, 15.93], [0.0, 5.66, 17.79], [-5.65, 7.54, 17.79], [0.02, 3.79, 19.67], [1.9, 5.59, 19.67], [-3.77, 1.89, 6.68], [1.89, 7.54, 6.68], [0.0, 7.54, 8.36], [-1.89, 1.88, 8.45], [-0.0, 9.42, 10.33], [1.88, 7.54, 10.33], [0.0, 7.54, 12.17], [-1.88, 1.88, 12.17], [0.0, 9.42, 14.06], [1.88, 7.54, 14.06], [0.01, 7.54, 15.91], [-1.89, 1.88, 15.93], [-3.77, 1.89, 17.79], [1.89, 7.53, 17.79], [-0.01, 7.55, 19.67], [-1.95, 1.87, 19.66], [-1.88, 5.65, 31.72], [0.95, 6.59, 31.45], [-0.93, 7.54, 29.66], [0.01, 4.71, 29.66], [-1.88, 5.65, 27.65], [0.95, 6.59, 27.63], [-0.91, 7.59, 25.67], [0.06, 4.68, 25.67], [-1.88, 5.65, 23.79], [0.96, 6.57, 23.87], [-1.86, 7.57, 21.52], [0.04, 5.64, 21.52], [0.0, 9.42, 31.72], [-0.94, 2.83, 31.45], [-2.82, 3.77, 29.66], [-1.88, 0.94, 29.66], [0.0, 9.42, 27.65], [-0.93, 2.82, 27.63], [-2.85, 3.72, 25.67], [1.83, 8.49, 25.67], [0.0, 9.42, 23.26], [-0.96, 2.81, 23.87], [-1.9, 3.74, 21.52], [1.82, 7.57, 21.52], [-5.65, 7.54, 31.72], [-2.82, 8.48, 31.45], [-4.7, 9.42, 29.66], [-3.76, 6.6, 29.66], [-5.65, 7.54, 27.65], [-2.82, 8.48, 27.63], [-4.71, 9.36, 25.67], [-3.82, 6.63, 25.67], [-5.65, 7.53, 23.26], [-2.8, 8.5, 23.87], [-3.8, 9.36, 21.52], [-3.8, 5.67, 21.52], [-3.77, 11.31, 31.72], [-4.71, 4.71, 31.45], [-6.59, 5.65, 29.66], [-5.65, 2.83, 29.66], [-3.77, 11.3, 27.65], [-4.7, 4.71, 27.63], [0.96, 1.94, 25.67], [-5.59, 2.82, 25.67], [-7.54, 3.77, 23.78], [-4.72, 4.73, 23.87], [0.03, 1.95, 21.52], [-5.59, 3.74, 21.53]], "relaxed_positions_A": [[-3.77, 5.66, 6.68], [-1.88, 3.77, 6.68], [-3.77, 3.77, 8.36], [-1.89, 5.65, 8.45], [-3.77, 5.65, 10.33], [-1.89, 3.77, 10.33], [-3.77, 3.77, 12.17], [-1.88, 5.65, 12.17], [-3.77, 5.65, 14.06], [-1.88, 3.77, 14.06], [-3.77, 3.77, 15.92], [-1.88, 5.65, 15.93], [-3.77, 5.65, 17.82], [-1.88, 3.77, 17.82], [-3.74, 3.74, 19.69], [-1.88, 5.65, 19.67], [-3.77, 9.42, 6.68], [-1.88, 7.54, 6.68], [-3.77, 7.54, 8.36], [-1.89, 9.42, 8.45], [-3.77, 9.42, 10.33], [-1.89, 7.54, 10.33], [-3.77, 7.54, 12.17], [-1.88, 9.42, 12.17], [-3.77, 9.42, 14.06], [-1.88, 7.54, 14.06], [-3.77, 7.54, 15.92], [-1.88, 9.43, 15.93], [-3.76, 9.42, 17.8], [-1.89, 7.54, 17.82], [-3.8, 7.51, 19.69], [-1.83, 9.45, 19.68], [0.0, 1.89, 6.68], [-5.65, 3.77, 6.68], [-7.53, 3.77, 8.36], [-5.66, 5.65, 8.45], [-0.0, 1.88, 10.33], [-5.66, 3.77, 10.33], [0.0, 0.0, 12.17], [-5.65, 5.65, 12.17], [0.0, 1.88, 14.06], [-5.65, 3.77, 14.06], [-7.54, 3.77, 15.94], [-5.66, 5.66, 15.93], [-0.01, 1.88, 17.8], [-5.66, 3.78, 17.8], [-7.54, 3.77, 19.76], [-5.69, 5.71, 19.68], [0.0, 5.66, 6.68], [-5.65, 7.54, 6.68], [0.0, 3.77, 8.36], [1.88, 5.65, 8.45], [-0.0, 5.65, 10.33], [1.88, 3.77, 10.33], [0.0, 3.77, 12.17], [1.88, 5.65, 12.17], [0.0, 5.65, 14.06], [1.88, 3.77, 14.06], [-0.0, 3.76, 15.92], [1.89, 5.65, 15.93], [0.0, 5.66, 17.82], [-5.65, 7.54, 17.81], [0.03, 3.8, 19.69], [1.92, 5.6, 19.68], [-3.77, 1.89, 6.68], [1.89, 7.54, 6.68], [0.0, 7.54, 8.36], [-1.89, 1.88, 8.45], [-0.0, 9.42, 10.33], [1.88, 7.54, 10.33], [0.0, 7.54, 12.17], [-1.88, 1.88, 12.17], [0.0, 9.42, 14.06], [1.88, 7.54, 14.06], [0.01, 7.54, 15.92], [-1.89, 1.88, 15.93], [-3.77, 1.88, 17.81], [1.89, 7.53, 17.8], [-0.03, 7.56, 19.69], [-1.94, 1.85, 19.68], [-1.89, 5.65, 31.74], [0.94, 6.6, 31.47], [-0.94, 7.54, 29.67], [0.0, 4.71, 29.67], [-1.88, 5.65, 27.67], [0.95, 6.6, 27.65], [-0.9, 7.59, 25.67], [0.06, 4.67, 25.67], [-1.88, 5.65, 23.82], [0.96, 6.58, 23.88], [-1.85, 7.57, 21.55], [0.03, 5.62, 21.55], [-0.0, 9.42, 31.74], [-0.94, 2.83, 31.47], [-2.82, 3.77, 29.67], [-1.88, 0.94, 29.67], [-0.0, 9.42, 27.67], [-0.94, 2.83, 27.65], [-2.86, 3.71, 25.67], [1.83, 8.5, 25.68], [0.0, 9.42, 23.3], [-0.95, 2.82, 23.88], [-1.92, 3.74, 21.55], [1.82, 7.55, 21.54], [-5.66, 7.54, 31.74], [-2.83, 8.48, 31.47], [-4.71, 9.42, 29.67], [-3.77, 6.6, 29.67], [-5.65, 7.54, 27.67], [-2.82, 8.48, 27.65], [-4.72, 9.37, 25.68], [-3.82, 6.63, 25.67], [-5.65, 7.54, 23.3], [-2.81, 8.49, 23.88], [-3.78, 9.35, 21.54], [-3.8, 5.68, 21.55], [-3.77, 11.31, 31.74], [-4.71, 4.71, 31.47], [-6.59, 5.65, 29.67], [-5.65, 2.83, 29.67], [-3.77, 11.31, 27.67], [-4.71, 4.71, 27.65], [0.96, 1.94, 25.68], [-5.6, 2.81, 25.68], [-7.54, 3.77, 23.8], [-4.72, 4.72, 23.88], [0.01, 1.95, 21.54], [-5.58, 3.76, 21.54]], "largest_force_eV_per_A": 0.017}, "notes_on_the_results": {"warnings": ["Alone, the slab of YPt₃ has rearranged, moving an atom of Pt by 1.6 Å. Its bare levels are that slab's, and the work is measured against it."]}, "run_times": ["structure search with the learned potential PET-MAD and D3 (128 atoms): 375 s on 16 vCPUs (AMD EPYC).", "r²SCAN+rVV10 relaxation of a slab in our DFT code, 5 runs (48 to 128 atoms): 50 to 411 s each on 16 vCPUs (AMD EPYC, Intel Xeon).", "r²SCAN+rVV10 single point of a slab in our DFT code, 5 runs (48 to 128 atoms): 48 to 764 s each on 16 vCPUs (AMD EPYC, Intel Xeon)."]}